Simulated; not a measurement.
{"formula": "CaBi2", "space_group": "Cmcm", "property": "sound speeds, the Debye temperature, and rough estimates of the thermal conductivity", "method": {"name": "Christoffel's equation for sound, starting from the crystal as relaxed in AM05", "program": "VASP 6.6.1", "run_in": "AM05", "by_quantity": ["Debye temperature, longitudinal speed of sound, transverse speed of sound: AM05, from the elastic constants"], "in_general": "The elastic constants, from strained cells in the ground state's own method, give the speeds and the Debye temperature. Cahill's model gives the conductivity of a glass, and Slack's formula a rough one for the crystal, with no scattering calculated and the anharmonicity guessed from Poisson's ratio. In our test on 51 measured crystals, with r²SCAN's elastic constants, Slack's was typically off by a factor of 2.6, either way. The ground state's own program gives the stresses. Our own scripts fit the elastic constants to them, and apply the published formulas."}, "structure": {"cell": {"a": 4.728, "b": 16.855, "c": 4.514}, "sites": [["Ca", "4c", 0, 0.098, 0.25], ["Bi", "4c", 0, 0.4338, 0.25], ["Bi", "4c", 0, 0.7424, 0.25]], "relaxed_in": "AM05", "starting_structure": "a measured one from the Crystallography Open Database"}, "values": {"longitudinal_sound_speed_of_a_polycrystal_in_km/s": 2.89, "shear_sound_speed_of_a_polycrystal_in_km/s": 1.58, "Debye_mean_of_the_sound_speeds_in_km/s": 1.75, "highest_sound_speed_in_any_direction_in_km/s": 3.27, "lowest_sound_speed_in_any_direction_in_km/s": 1.28, "acoustic_impedance_of_a_polycrystal_in_MRayl": 24.4, "Debye_temperature_from_the_elastic_constants_in_K": 168, "least_lattice_thermal_conductivity_at_300_K_by_Cahill's_model_in_W/(m_K)": 0.34, "lattice_thermal_conductivity_at_300_K_by_Slack's_formula_in_W/(m_K)": null}, "notes_on_the_results": {"notes": ["Sound, from the elastic constants by VASP's AM05: in a polycrystal 2.89 km/s lengthwise and 1.58 in shear, from a bulk modulus of 42.2 GPa, a shear modulus of 21.2 GPa and a density of 8.46 g/cm³. Its acoustic impedance is 24.4 MRayl.", "The three waves' speeds in km/s are 2.94, 1.97 and 1.45 along a; 2.69, 1.65 and 1.45 along b; 2.87, 1.97 and 1.65 along c. Over all directions they range from 1.28 to 3.27.", "Debye temperature: 168 K, from a mean speed of 1.75 km/s, which is over the single crystal's directions and weights the slowest waves most.", "Cahill's model gives 0.34 W/(m K) at 300 K for the conductivity that its lattice would have as a glass, which is roughly the least that it could have.", "In AM05 it is a metal, whose electrons carry and scatter heat, so Slack's estimate is left out."]}, "run_times": {"this_calculation": ["The learned potential PET-OMat, finite-difference Hessian to precondition DFT's relaxation, 6 runs (6 atoms): 9 to 10 s each on 4 vCPUs (Intel Xeon), summing to 59 s.", "VASP, AM05 relaxation in a fixed cell for the elastic constants, 6 runs (6 atoms, 2,940 k-points): from 39 min (4 steps) to 57 min (3 steps) on 16 vCPUs, summing to 4.7 h.", "Together these used 75 vCPU-hours."]}}